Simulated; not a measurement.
{"formula": "CsRb(O2)Cl", "space_group": "Cm", "property": "magnetic ordering temperature, exchange couplings and magnons", "method": {"name": "r²SCAN linear response, with a classical Monte Carlo", "program": "The DFT code and UppASD 6.0.2", "known_error": "Our tests had too few crystals with such spins to give its error."}, "notes": ["These values belong to the calculated collinear order, which may well not be the real one, and another order would have others.", "The spins are turned slightly, with all the electrons free to relax, and the energy is mapped on E = −Σ J e·e over pairs of unit vectors, so a positive J favours parallel spins.", "The response is on a k-mesh of 240 points, with 62 empty bands and a smearing of 0.05 eV.", "The Curie–Weiss temperature is much rougher than an ordering temperature, and can have the wrong sign where couplings compete.", "With the same couplings, quantum spins S would have mean-field and Curie–Weiss temperatures (S + 1)/S times as large as these classical ones.", "The remaining notes are on the crystal's structure and ground state.", "Where the moments lie on non-metals, the gap in r²SCAN+rVV10 can be far narrower than a hybrid functional's.", "r²SCAN+rVV10 can choose the wrong magnetic order, or give one to a crystal that really has none."], "caution": "Some of these results are doubtful; see the notes after them.", "values": {"curie_temperature_K": null}, "structure": {"cell": {"a": 7.681, "b": 4.903, "c": 7.883, "beta": 107.05}, "sites": [["Cs", "2a", 0, 0, 0], ["Rb", "2a", 0.4518, 0, 0.5278], ["Cl", "2a", 0.7307, 0, 0.2815], ["O", "4b", 0.2218, 0.1357, 0.7487]], "relaxed_in": "r²SCAN+rVV10", "starting_structure": "a calculated one from the Alexandria database"}, "ground_state": {"method": "r²SCAN+rVV10", "program": "dft", "energy_above_hull_meV_per_atom": 28, "magnetic_order": "ferromagnetic", "kind_of_order_is_decided_in_this_method": false}, "notes_on_the_results": {"notes": ["None of the figures below is given as a value, since its spins lie on molecules or small clusters, whose atoms turn together, and the model takes each atom for a spin of its own.", "In this calculation it is an insulator. Its spins are O 0.50 μB, with what they induce around them.", "The chief couplings in meV, each with the first atom's number of such neighbours: O–O +246.6 (1 at 1.33 Å), −0.10 (1 at 3.57 Å), −0.06 (2 at 4.00 Å), −0.04 (4 at 4.56 Å).", "All of one atom's couplings add up to: O +246 meV. The model fades them out between 7 and 14 Å, and each sum is of the faded ones, though the chief couplings are given whole.", "Cooled in UppASD, the model ends in a spiral or canted state, 0.18 meV per spin below this order. That gain is 0.1% of the cooled state's energy. In that state the O–O pairs at 4.00 Å that are parallel in this order have a mean cosine of −0.01, and the O–O pairs at 4.56 Å that are parallel in this order have a mean cosine of −0.01.", "In a classical Monte Carlo (UppASD) it is disordered even at a twenty-fifth of the 955 K of mean field, so no ordering temperature or magnons are given. Its couplings of over a twentieth of the strongest join the spins only into small groups. The Curie–Weiss temperature is +953 K for these classical spins.", "The remaining notes are on the crystal's structure and ground state.", "The magnetic order is undecided, since the lowest states are too close to rank with confidence.", "The gap depends on the order: in r²SCAN+rVV10 and on the same k-points, another state, with opposed spins and no net moment, has a gap that is 0.22 eV wider."]}, "run_times": {"this_property": ["r²SCAN single point (5 atoms, 108 k-points, spin-polarised, light settings): 15 s on 4 vCPUs (Intel Xeon).", "r²SCAN single point with exchange couplings (5 atoms, 240 k-points, spin-polarised): 69 s on 16 vCPUs (AMD EPYC).", "UppASD, classical Heisenberg Monte Carlo temperature scan with the model's ground state (2 spins and 164 couplings per cell, supercells of some thousands of spins): 21 s on 16 vCPUs (AMD EPYC).", "Together these used 25 vCPU-minutes."]}}